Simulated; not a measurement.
{"formula": "CeP2Se6", "space_group": "P4_2/m", "property": "spin–orbit splittings at the band edges", "method": {"name": "r²SCAN with spin–orbit coupling", "program": "dft", "known_error": "In our tests on 11 semiconductors with no atom heavier than tellurium, r²SCAN's split-off energies were typically 5% under the measured ones (in Carrier and Wei, arXiv:cond-mat/0403409), while its gaps are usually too narrow, and its spin splittings have had only one test against measurement (Sakano et al., arXiv:1205.3005)."}, "notes": ["The bands, and so the gap, were made self-consistent with spin–orbit coupling, with no atom moved.", "The crystal has an inversion, which with time reversal keeps every level twofold, so no band's spins are split.", "Coordinates of k are in the reciprocal axes of the conventional cell.", "The remaining notes are on the crystal's structure and ground state.", "r²SCAN leaves the 4f electron of trivalent Ce at the Fermi level, which can make an insulator a metal. A partly filled 4f shell has several states in r²SCAN, and a calculation can end in one that is up to 0.1 eV per atom above the lowest."], "caution": "The crystal's structure or ground state is in some doubt; see the notes after the results.", "structure": {"cell": {"a": 7.008, "c": 10.336}, "sites": [["Ce", "2e", 0, 0, 0.25], ["P", "4j", 0.0598, 0.3506, 0], ["Se", "4j", 0.1949, 0.8314, 0], ["Se", "8k", 0.2313, 0.3238, 0.1742]], "relaxed_in": "r²SCAN+rVV10", "starting_structure": "a guess, made by putting other elements into another crystal's structure, and relaxing or resizing it with learned potentials"}, "values": {"r²SCAN_gap_without_the_coupling_eV": 0.76, "r²SCAN_gap_with_the_coupling_eV": 0.67, "valence_top_at": "X", "conduction_bottom_at": "near k = (0.17, 0.08, 0.5)", "valence_spin_splitting_meV": 0, "valence_spin_splitting_coefficient_α_eV_Å": 0, "conduction_spin_splitting_meV": 0, "conduction_spin_splitting_coefficient_α_eV_Å": 0}, "ground_state": {"method": "r²SCAN+rVV10", "program": "dft", "energy_above_hull_meV_per_atom": 0, "magnetic_order": "none"}, "notes_on_the_results": {"notes": ["Without the coupling, neither edge is a threefold level that lies clear of the other bands, so no split-off energy is given.", "The remaining notes are on the crystal's structure and ground state.", "At its size, the gap in r²SCAN+rVV10 is typically 20 to 40% too narrow, by our tests, and can be under half the real one.", "Its Ce comes out tetravalent, with no moment, which is doubtful in a compound without N, O, F or Cl: in our tests Ce was trivalent in all 30 such compounds that had a gap and a measured structure, though most of their formulas ask for that. So the real crystal, if it exists, may have moments on Ce, and then a narrower gap or none, whatever the method's usual error."]}, "run_times": {"this_property": ["r²SCAN single point, 2 runs (18 atoms): 8 s (36 k-points) and 14 s (72 k-points) on 4 vCPUs (AMD EPYC).", "r²SCAN single point with band energies, 2 runs (18 atoms, 72 k-points): 7 s (bands at 21 k-points) and 14 s (bands at 55 k-points) on 16 vCPUs (AMD EPYC).", "r²SCAN+SOC single point with band energies (18 atoms, 36 k-points, with a search for the band edges over many further k-points): 17 s on 16 vCPUs (AMD EPYC).", "Together these used 12 vCPU-minutes."]}}